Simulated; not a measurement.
{"formula": "C16H12Cl2O2S", "space_group": "P-1", "property": "Bader charges", "method": {"name": "r²SCAN+rVV10, with Bader's analysis of the density", "program": "our DFT code", "known_error": "In our tests on over 100 crystals, our DFT code's and VASP's mean charges of an element differed by 0.01 e in the median, and by about 0.3 e at most, in perchlorates, where our DFT code's match a calculation with all the electrons."}, "notes": ["Sites are numbered by element in the order of the structure's list, and are given only where an element's atoms differ by 0.05 e or more.", "A Bader charge is not an oxidation state: in a salt it's usually smaller, and in an alloy it also counts how the atoms share the space.", "Our own script averages the atoms' charges, and gives any maximum of the density on a bond between two like atoms of a non-metal or metalloid to those atoms.", "The remaining notes are on the crystal's structure and ground state.", "In a crystal of molecules, the gap in r²SCAN+rVV10 was typically 35 to 45% narrower than by G₀W₀ in our tests."], "structure": {"cell": {"a": 7.31, "b": 9.727, "c": 11.025, "alpha": 71.9, "beta": 86.11, "gamma": 69.44}, "sites": [["C", "2i", 0.0103, 0.4606, 0.3263], ["C", "2i", 0.0133, 0.6574, 0.8455], ["C", "2i", 0.0249, 0.2132, 0.1133], ["C", "2i", 0.0389, 0.3271, 0.2785], ["C", "2i", 0.1134, 0.0631, 0.1909], ["C", "2i", 0.127, 0.1764, 0.355], ["C", "2i", 0.1641, 0.0456, 0.3164], ["C", "2i", 0.2493, 0.9177, 0.4284], ["C", "2i", 0.2611, 0.9775, 0.5243], ["C", "2i", 0.2881, 1.0026, 0.7374], ["C", "2i", 0.3346, 0.9107, 0.6557], ["C", "2i", 0.3601, 0.9412, 0.8629], ["C", "2i", 0.4517, 0.7549, 0.7045], ["C", "2i", 0.4584, 0.3127, 0.6219], ["C", "2i", 0.4794, 0.3085, 0.1692], ["C", "2i", 0.4755, 0.7862, 0.9082], ["H", "2i", 0.0357, 0.5622, 0.5753], ["H", "2i", 0.0855, 0.5434, 0.9108], ["H", "2i", 0.0966, 0.4343, 0.7341], ["H", "2i", 0.1459, 0.4846, 0.3253], ["H", "2i", 0.1366, 0.9652, 0.1574], ["H", "2i", 0.1898, 0.1212, 0.703], ["H", "2i", 0.3233, 1.012, 0.9261], ["H", "2i", 0.3588, 0.3081, 0.5551], ["H", "2i", 0.3893, 0.4292, 0.1319], ["H", "2i", 0.4113, 0.4274, 0.6331], ["H", "2i", 0.4687, 0.2248, 0.7135], ["H", "2i", 0.492, 0.6813, 0.6436], ["O", "2i", 0.1728, 0.717, 0.3448], ["O", "2i", 0.1887, 0.1356, 0.4797], ["S", "2i", 0.3013, 0.7222, 0.4417], ["Cl", "2i", 0.0472, 0.7559, 0.0434], ["Cl", "2i", 0.438, 0.2913, 0.9339]], "relaxed_in": "r²SCAN+rVV10", "starting_structure": "a measured one from the Crystallography Open Database"}, "values": {"mean_charges_e": {"C": 0.05, "H": 0.07, "O": -1.24, "S": 1.39, "Cl": -0.26}, "charges_of_unlike_sites_e": {"C1": -0.01, "C2": 0.01, "C3": 0.04, "C4": 0.05, "C5": 0.04, "C6": 0.43, "C7": 0.01, "C8": -0.18, "C9": 0.46, "C10": -0.02, "C11": 0.03, "C12": 0.02, "C13": -0.02, "C14": -0.2, "C15": 0.03, "C16": 0.04, "H1": 0.04, "H2": 0.08, "H3": 0.03, "H4": 0.06, "H5": 0.11, "H6": 0.11, "H7": 0.09, "H8": 0.07, "H9": 0.09, "H10": 0.07, "H11": 0.08, "H12": 0.04, "O1": -1.33, "O2": -1.15}, "mean_basin_volumes_Å3": {"C": 10.1, "H": 6.5, "O": 16.4, "S": 15.1, "Cl": 30.0}}, "ground_state": {"method": "r²SCAN+rVV10", "program": "our DFT code", "energy_above_hull_meV_per_atom": 238, "magnetic_order": "none"}, "notes_on_the_results": {"notes": ["The remaining notes are on the crystal's structure and ground state.", "Its volume ends 6% smaller than in the measured structure from which it began. The calculation leaves out thermal and zero-point expansion."]}, "run_times": {"this_property": ["Our DFT code, r²SCAN+rVV10 single point with Bader charges (66 atoms, 60 k-points): 37 s on 16 vCPUs (AMD EPYC)."]}}